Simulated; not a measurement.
{"formula": "C3H8ClNO2", "space_group": "P2_1/c", "property": "orbital make-up of the electronic states", "method": {"name": "r²SCAN+rVV10, with Löwdin's projections of the states", "program": "our DFT code", "known_error": "In our tests on 61 crystals, our DFT code and VASP agreed within 0.05 eV on a centre and 1 point on a share nine times in ten, but another choice of orbitals often changes a share by 10 to 60% of itself, and typically moves a centre by 0.1 eV, or by 0.3 for an early metal's d and 0.7 for a metal's p."}, "notes": ["Our DFT code projects the states on free atoms' orbitals, made orthogonal by Löwdin's method, and our own script averages over energy, so counts and shares are approximate.", "A shell's centre is the mean energy of the middle 80% of its filled states, over all its element's atoms, and its marks are the means around their 10% and 90% points. Its count includes its share of the bonds, so a formally empty shell has one too.", "What a shell has below the lowest energy that is counted, as in the 2s bands of N, O and F, is left out, so its count can be short.", "Energies are from the valence-band top, and states are counted down to −12 eV. A shell may have gaps between its marks, so its centre is a mean and needn't be a level. Weight in a distant band can pull a mark far out, and the centre too.", "The shares of the highest filled and the lowest empty state are means over any states that are degenerate with them. Those within 0.3 eV can differ, since a flatter band nearby can outweigh that state.", "The rest of the states lies in shells that aren't named, such as most elements' outer s, or in no orbital, as between the atoms.", "The remaining notes are on the crystal's structure and ground state.", "In a crystal of molecules, the gap in r²SCAN+rVV10 was typically 35 to 45% narrower than by G₀W₀ in our tests."], "structure": {"cell": {"a": 8.263, "b": 12.43, "c": 5.464, "beta": 100.91}, "sites": [["C", "4e", 0.0888, 0.1297, 0.3101], ["C", "4e", 0.1832, 0.6151, 0.1166], ["C", "4e", 0.2011, 0.0971, 0.1368], ["H", "4e", 0.1272, 0.6096, 0.9201], ["H", "4e", 0.1481, 0.1197, 0.9458], ["H", "4e", 0.2327, 0.6957, 0.159], ["H", "4e", 0.219, 0.0101, 0.1431], ["H", "4e", 0.2792, 0.5548, 0.1675], ["H", "4e", 0.3565, 0.2307, 0.2051], ["H", "4e", 0.4207, 0.1265, 0.3913], ["H", "4e", 0.438, 0.126, 0.0851], ["O", "4e", 0.0617, 0.5917, 0.2691], ["O", "4e", 0.1319, 0.1812, 0.5], ["N", "4e", 0.3635, 0.148, 0.2111], ["Cl", "4e", 0.4614, 0.6164, 0.7353]], "relaxed_in": "r²SCAN+rVV10", "starting_structure": "a measured one from the Crystallography Open Database"}, "values": {"filled_shells": {"C 2p": {"electrons_per_atom": 2.5, "centre_eV": -5.37, "lower_mark_eV": -8.4, "upper_mark_eV": -2.7}, "H 1s": {"electrons_per_atom": 0.6, "centre_eV": -5.71, "lower_mark_eV": -9.8, "upper_mark_eV": -2.6}, "O 2p": {"electrons_per_atom": 4.4, "centre_eV": -3.84, "lower_mark_eV": -7.7, "upper_mark_eV": -1.2}, "N 2p": {"electrons_per_atom": 3.9, "centre_eV": -7.17, "lower_mark_eV": -8.8, "upper_mark_eV": -4.1}, "Cl 3p": {"electrons_per_atom": 5.7, "centre_eV": -0.44, "lower_mark_eV": -1.0, "upper_mark_eV": -0.2}}, "shares_within_0.3_eV_of_the_valence_band_top_percent": {"Cl 3p": 92, "N 2p": 2, "O 2p": 2, "C 2p": 2, "H 1s": 1, "the rest": 1}, "shares_within_0.3_eV_of_the_conduction_band_bottom_percent": {"C 2p": 51, "O 2p": 33, "H 1s": 11, "the rest": 5}, "shares_of_the_highest_filled_state_percent": {"Cl 3p": 98, "C 2p": 1, "the rest": 1}, "shares_of_the_lowest_empty_state_percent": {"C 2p": 49, "O 2p": 32, "H 1s": 13, "the rest": 6}}, "ground_state": {"method": "r²SCAN+rVV10", "program": "our DFT code", "energy_above_hull_meV_per_atom": 162, "magnetic_order": "none"}, "notes_on_the_results": {"notes": ["The remaining notes are on the crystal's structure and ground state.", "Its volume ends 5% smaller than in the measured structure from which it began. The calculation leaves out thermal and zero-point expansion.", "Another structure of this formula, a measured one (COD 5000112) in space group P2_12_12_1, made of separate Cl and C₃H₈O₂N groups whose atoms are bonded differently, lies 42 meV per atom below the crystal."]}, "run_times": {"this_property": ["Our DFT code, r²SCAN+rVV10 single point with density of states (60 atoms, 45 k-points, 385-point k-mesh for the density of states): 74 s on 16 vCPUs (AMD EPYC)."]}}